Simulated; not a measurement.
{"what": "the N 1s and Al 2p XPS lines at a defect", "defect": "interstitial N", "place": "1.0 Å from the electrode's outer plane at interface 1", "stack": "amorphous Al₂O₃ between TiN(001) electrodes with 5.2 more O per nm²", "series": ["XPS lines: Interstitials at interface 1, in a stack of amorphous Al₂O₃ between TiN(001) electrodes with 5.2 more O per nm², by the element", "XPS lines: Interstitial N at the interface, for amorphous Al₂O₃ between electrodes, by the electrode"], "model": "The clean cell has 312 atoms and an area of 116 Å², with sides of 10.8 and 10.8 Å. It repeats the electrode and the oxide with no vacuum, so it's a shorted capacitor with two interfaces, whose outer planes of metal are 18.9 Å apart. The electrode is 5 atomic planes of rock-salt TiN(001). It has r²SCAN's lattice. The oxide has 6 O atoms beyond its formula for each interface. So thin a glass lies partly in layers along the electrodes. The learned potential PET-MAD melted the oxide and cooled it over 19 ps to its bulk's density, with springs that kept the electrode whole and the layers from mixing. r²SCAN took the lowest of 3 such stacks, tried 14 local disturbances on it (none of the last round lowered it by over 0.06 eV), and relaxed its atoms and period. It is one model, and a real interface has many structures. A barrier comes from a straight line through the oxide's inner potentials, extended towards the metal, though in a glass they can bend. ", "method": "XPS binding energies by ΔSCF in VASP 6.6.1, with plane waves to 420 eV and PAW potentials, in the meta-GGA r²SCAN, the meta-GGA LAK and the GGA PBEsol, each self-consistent. A binding energy is the total energy with one core electron taken from one atom, less the ground state's, with the atoms held. The valence electrons relax about the hole. The hole is spherical and has no spin, and the other core electrons are frozen, so there are no multiplets, spin–orbit splittings, satellites or widths. The structures were relaxed beforehand in our DFT code's r²SCAN. The runs have the one k-point (¼, ¼, 0), 0.2 eV of Gaussian smearing and no spin. The electron goes to the Fermi level, so the cell stays neutral. The hole's periodic images are removed by this study's own model of a Gaussian charge between grounded plates, with the oxide's calculated optical permittivity. The metal's electrons screen the hole, partly on its own atom, whose gain is counted in the bands within about 1 eV of the Fermi level. Holes are made only in the metal and within about 5.5 Å of it, since in so small a cell a further one and its images can pull the oxide's conduction band down to the Fermi level. The defect has the lowest form that a search found near its site, from starts that were built by rule or proposed by learned potentials. It's named as it was built, and its bonds show what it became. Only a few of the added and near atoms have a hole. Most near ones were picked for a bond to an added atom or for the largest change of their potential in our DFT code, so they aren't typical. The Fermi level sets its charge. Its own images are removed by that model too, with the static permittivity and a charge that is fitted to the far atoms' levels. The PAW files are Al_GW, N, O and Ti_sv. Where mixing didn't settle, a run went on by direct minimisation, and any error from FEXCP is that first try's.", "known_errors": "Against measurements, this study's HSE06 values (r²SCAN's at metals) were off on average by 0.32 eV (28.4%) in 55 shifts of atoms at interfaces or defects (with the right sign in 50 of the 51 of 0.3 eV or more), 0.33 eV (12.1%) in 16 shifts between layers (with the right sign in 16 of the 16 of 0.3 eV or more) and 0.42 eV (42% of a typical shift of 1 eV) in 38 lines counted from another element's or from a metal's Fermi level. Our marks are 25% with nine right signs in ten for each of the first two groups, and 0.5 eV for the third. By those, the first misses. Without GeO₂'s values, whose miss led us to change Ge's PAW file, the first group was 0.29 eV (26.6%) off, and the first misses. 49 more measured values have no calculated one. A measured peak's assignment to a bonding is itself often inferred, and some were measured on another shell, as Ga's and Ge's 3d. As a test of the frozen core, HSE06's shifts between gas molecules were set against all-electron ΔSCF in PySCF: N 1s was, on average over 5 shifts, 0.07 eV (2%) off; Al 2p was, on average over 2 shifts, 0.15 eV (12%) off. The oxide's binding energies include this model's interface dipole, and are probably too high: against 18 measurements, such stacks' barriers for electrons in our DFT code's HSE06 were 0.8 eV off on average (25%) with oxidised interfaces and 1.3 eV (42%) with stoichiometric ones, mostly too low. In r²SCAN, in two stacks on Ru, a 4 × 4 mesh of k-points lowered the metal's line by 0.12 to 0.13 eV, which can be most of a metal atom's shift, and six of the oxide's by up to 0.06 eV (6% of a shift of 1 eV). In four stacks, twice the area moved eight of the oxide's lines by −0.07 to +0.12 eV. It raised most those whose hole draws part of an electron into the oxide, as happens where the barrier is low. ", "notes": ["With the defect, Al277 lies 1.8 Å from its own site in the clean stack; 11 bonds beyond the defect's own atoms have formed or broken, so the changes include a rearrangement of the stack."], "conventions": "A shift is positive where the binding energy is higher, and counts from a layer's mean line in the clean stack: N 1s from that of the electrode and Al 2p from that of the amorphous Al₂O₃. A mean line is that of the layer's regular inner atoms, with their mean initial state and the mean screening of up to three of them. In the oxide they are those 3 to 5.5 Å from the metal, which screens them more than it would a thick film, and so unevenly that this zero is uncertain by a few tenths of an eV. A shift's initial-state part is that of the core's Kohn–Sham level in the ground state, and its final-state part is the rest, which comes from how the hole is screened. Each binding energy is calculated as a difference from the same line in a gas, and put on an absolute scale by the measured N 1s at 405.56 eV in NH₃ (as given in Huang, J. Chem. Theory Comput., 20, 7990, 2024) and Al 2p at 79.33 eV in Al(C₅H₇O₂)₃ (as given in Schaaf, Lawrence Berkeley Laboratory preprint LBL-4176, 1975, on an old scale that is probably about 0.2 eV low). A shift uses no measured value. Bader charges are our DFT code's, in r²SCAN, without the hole. Atoms keep their numbers in the clean stack. A depth counts from the plane that divides two layers, which an interface's own atoms can lie on either side of. Added atoms follow the last. A change is an atom's binding energy with the defect, less its own in the clean stack. Places in Å count from the defect's centre, with z across the layers.", "mean_lines_of_the_clean_stack": [{"line": "N 1s", "layer": "electrode", "inner_atoms": 13, "of_which_a_hole_counts_in_the_mean": 1, "shift_eV": "the zero", "N 1s binding energy from the Fermi level, eV": {"r²SCAN": 397.29, "LAK": 397.24, "PBEsol": 397.5}, "standard_deviation_of_their_initial_state_shifts_in_PBEsol_eV": 0.02}, {"line": "Al 2p", "layer": "amorphous Al₂O₃", "inner_atoms": 20, "of_which_a_hole_counts_in_the_mean": 3, "shift_eV": "the zero", "Al 2p binding energy from the Fermi level, eV": {"r²SCAN": 74.41, "LAK": 74.45, "PBEsol": 74.41}, "standard_deviation_of_their_initial_state_shifts_in_PBEsol_eV": 0.33, "part of the line that is screening by the other layers, in the continuum model, eV": -0.52}], "the_same_atoms_in_the_clean_stack": [{"atom": "N106", "place": "in the electrode's outer plane at interface 1", "bonds_angstrom": {"Ti117": 2.075, "Ti126": 2.075, "Ti86": 2.14, "Ti116": 2.168, "Ti109": 2.186}, "bader_charge": -1.7, "N 1s shift, eV": {"r²SCAN": -0.74, "LAK": -0.76, "PBEsol": -0.7}, "parts_of_PBEsol's_shift_eV": {"initial_state": -0.61, "final_state": -0.09}, "N 1s binding energy from the Fermi level, eV": {"r²SCAN": 396.55, "LAK": 396.48, "PBEsol": 396.8}}, {"atom": "Al277", "place": "2.9 Å into the amorphous Al₂O₃ from the electrode's outer plane at interface 1", "bonds_angstrom": {"O306": 1.745, "O207": 1.78, "O302": 1.789, "O229": 1.836}, "bader_charge": 2.58, "Al 2p shift, eV": {"r²SCAN": -0.17, "LAK": -0.19, "PBEsol": -0.15}, "parts_of_PBEsol's_shift_eV": {"initial_state": -0.03, "final_state": -0.12}, "Al 2p binding energy from the Fermi level, eV": {"r²SCAN": 74.24, "LAK": 74.26, "PBEsol": 74.26}, "its_gain_of_electrons_with_the_hole_in_r²SCAN": 0.0}], "with_the_defect": [{"place": "1.0 Å outside the electrode's outer plane at interface 1", "new_bonds_angstrom": {"N106–N313": 1.35, "Ti109–N313": 1.96, "Ti117–O207": 1.97, "Ti117–O229": 1.91, "Ti117–O233": 2.11, "Ti117–O242": 2.0, "Ti126–N313": 2.05, "O202–Al277": 1.73, "Al277–N313": 1.88}, "broken_bonds_angstrom": {"N83–Ti117": 4.61, "N106–Ti117": 3.44, "N107–Ti117": 4.74, "N113–Ti117": 3.7, "O207–Al277": 3.53, "O229–Al277": 3.06}, "atoms_with_a_hole": [{"atom": "N313", "which": "added", "place": "1.0 Å outside the electrode's outer plane at interface 1", "bonds_angstrom": {"N106": 1.347, "Al277": 1.882, "Ti109": 1.964, "Ti126": 2.051}, "bader_charge": -0.99, "N 1s shift, eV": {"r²SCAN": 0.21, "LAK": 0.21, "PBEsol": 0.2}, "parts_of_PBEsol's_shift_eV": {"initial_state": -0.19, "final_state": 0.39}, "N 1s binding energy from the Fermi level, eV": {"r²SCAN": 397.5, "LAK": 397.45, "PBEsol": 397.7}}, {"atom": "N106", "which": "bonded to the added N", "place": "in the electrode's outer plane at interface 1", "bonds_angstrom": {"N313": 1.347, "Ti86": 1.944, "Ti126": 2.075, "Ti116": 2.203}, "bader_charge": -1.03, "N 1s shift, eV": {"r²SCAN": 0.66, "LAK": 0.63, "PBEsol": 0.65}, "parts_of_PBEsol's_shift_eV": {"initial_state": 0.57, "final_state": 0.08}, "N 1s binding energy from the Fermi level, eV": {"r²SCAN": 397.95, "LAK": 397.87, "PBEsol": 398.15}, "change_eV": {"r²SCAN": 1.39, "LAK": 1.39, "PBEsol": 1.35}, "parts_of_PBEsol's_change_eV": {"initial_state": 1.17, "final_state": 0.18}}, {"atom": "Al277", "which": "bonded to the added N", "place": "2.6 Å into the amorphous Al₂O₃ from the electrode's outer plane at interface 1", "bonds_angstrom": {"O306": 1.718, "O202": 1.733, "O302": 1.766, "N313": 1.882}, "bader_charge": 2.57, "Al 2p shift, eV": {"r²SCAN": -0.79, "LAK": -0.82, "PBEsol": -0.76}, "parts_of_PBEsol's_shift_eV": {"initial_state": -0.47, "final_state": -0.29}, "Al 2p binding energy from the Fermi level, eV": {"r²SCAN": 73.61, "LAK": 73.63, "PBEsol": 73.65}, "its_gain_of_electrons_with_the_hole_in_r²SCAN": 0.0, "change_eV": {"r²SCAN": -0.62, "LAK": -0.63, "PBEsol": -0.62}, "parts_of_PBEsol's_change_eV": {"initial_state": -0.45, "final_state": -0.17}}], "near_atoms_angstrom": {"N313": [0.0, 0.0, 0.0], "N106": [-0.06, -0.59, -1.21], "Al277": [-1.06, 0.04, 1.55], "Ti109": [-0.7, 1.59, -0.92], "Ti126": [1.89, -0.02, -0.79], "O202": [-1.26, 1.73, 1.24], "O228": [2.42, 0.03, 0.96], "O229": [0.28, -2.62, 0.85], "N115": [1.58, 1.96, -1.19], "O306": [-0.02, -0.42, 2.83], "O302": [-2.39, -1.07, 1.19], "Ti116": [0.42, -2.74, -1.14], "N107": [-2.65, 1.3, -1.18], "Ti86": [-0.14, -0.51, -3.15], "Al176": [1.78, -0.13, 2.7], "Ti117": [-1.62, -2.84, 0.88], "N122": [2.39, -2.21, -1.13]}, "PBEsol's initial-state changes of the near atoms' lines, with no hole, eV": {"N106 1s": 1.17, "Al277 2p": -0.45, "Ti109 2p": -0.06, "Ti126 2p": -0.2, "O202 1s": -0.48, "O228 1s": -0.42, "O229 1s": 0.2, "N115 1s": -0.03, "O306 1s": -0.05, "O302 1s": -0.12, "Ti116 2p": -0.45, "N107 1s": -0.41, "Ti86 2p": 0.02, "Al176 2p": -0.16, "Ti117 2p": 0.4, "N122 1s": -0.11}}], "agreement_of_the_functionals_on_the_changes": {"margin": 0.1, "all methods": {"on_each_atom's_sign": {"agree": 2, "disagree": 0}, "on_each_pair's_order": {"agree": 1, "disagree": 0}}, "LAK against r²SCAN": {"on_each_atom's_sign": {"agree": 2, "disagree": 0}, "on_each_pair's_order": {"agree": 1, "disagree": 0}, "mean_difference": -0.005, "mean_absolute_difference_as_percent_of_the_mean_size": 0.5, "mean_absolute_difference_in_changes_between_atoms_as_percent_of_their_mean_size": 0.5}, "PBEsol against r²SCAN": {"on_each_atom's_sign": {"agree": 2, "disagree": 0}, "on_each_pair's_order": {"agree": 1, "disagree": 0}, "mean_difference": -0.02, "mean_absolute_difference_as_percent_of_the_mean_size": 2.0, "mean_absolute_difference_in_changes_between_atoms_as_percent_of_their_mean_size": 2.0}}, "median minutes for one hole on 32 CPUs, with each functional starting from the last one's orbitals": {"PBEsol": 9.6, "r²SCAN": 8.2, "LAK": 5.0}, "run_times": ["single points of the ground state in VASP, in PBEsol, then r²SCAN, then LAK, 2 runs (312 to 313 atoms): 1,322 to 1,573 s each on 32 vCPUs (AMD EPYC, Intel Xeon).", "single points with a core hole in VASP, in PBEsol, then r²SCAN, then LAK, 9 runs (312 to 313 atoms): 826 to 1,635 s each on 32 vCPUs (AMD EPYC, Intel Xeon)."]}